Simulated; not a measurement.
{"formula": "BaSrInNbO6", "space_group": "F-43m", "property": "Raman spectrum", "method": {"name": "harmonic modes at Γ, from force constants, Born charges and Raman tensors by perturbation theory in r²SCAN, with Placzek's formula for a powder's areas at 532 nm and 300 K, off resonance", "program": "The DFT code, with our own scripts for the modes, their symmetries and their areas", "known_error": "In our tests on 40 insulators, half of 110 measured Raman lines were met within 1.4%, and nine in ten within 7%; none of those crystals had an imaginary mode at Γ."}, "notes": ["Strongest means of largest area. Widths aren't calculated, and a narrow line may stand taller.", "Only a few kinds of bond are examined in naming a mode's motion, so it may also stretch others.", "Polar modes are given at their transverse frequencies, with only the Raman area that is scattered within about 15 cm⁻¹ of those. Their longitudinal and oblique waves scatter at other frequencies, and are left out of the lines, the total and the shares.", "Stability away from Γ wasn't calculated.", "The remaining notes are on the crystal's structure and ground state.", "In a wide-gap oxide of Ti, V, Nb, Ta, Mo or W, the gap in r²SCAN is typically 0 to 15% below the measured edge of absorption, by our tests."], "caution": "Some of these results are doubtful; see the notes after them.", "structure": {"cell": {"a": 8.243}, "sites": [["Ba", "4a", 0, 0, 0], ["Sr", "4b", 0.5, 0.5, 0.5], ["In", "4c", 0.25, 0.25, 0.25], ["Nb", "4d", 0.75, 0.75, 0.75], ["O", "24g", 0.5096, 0.25, 0.25]], "relaxed_in": "r²SCAN", "starting_structure": "a calculated one from the Materials Project"}, "values": {"lines_allowed_by_symmetry": 8, "strongest_line_cm-1": null, "strongest_line_percent_of_area": null, "strongest_line_efficiency_1e-9_per_cm_per_sr": null, "total_efficiency_1e-9_per_cm_per_sr": null, "lines": [{"frequency_cm-1": 58, "symmetry": "T2", "area_percent_of_strongest": null, "kinetic_energy_and_motion": "Sr 75%, O 20%"}, {"frequency_cm-1": 121, "symmetry": "T2", "area_percent_of_strongest": null, "kinetic_energy_and_motion": "Ba 73%"}, {"frequency_cm-1": 217, "symmetry": "T2", "area_percent_of_strongest": null, "kinetic_energy_and_motion": "In 53%, O 43%"}, {"frequency_cm-1": 305, "symmetry": "T2", "area_percent_of_strongest": null, "kinetic_energy_and_motion": "Nb 71%, In 15%"}, {"frequency_cm-1": 385, "symmetry": "T2", "area_percent_of_strongest": null, "kinetic_energy_and_motion": "O 99%"}, {"frequency_cm-1": 553, "symmetry": "E", "area_percent_of_strongest": null, "kinetic_energy_and_motion": "O 100%; stretches Nb–O"}, {"frequency_cm-1": 594, "symmetry": "T2", "area_percent_of_strongest": null, "kinetic_energy_and_motion": "O 96%; stretches Nb–O"}, {"frequency_cm-1": 826, "symmetry": "A1", "area_percent_of_strongest": null, "kinetic_energy_and_motion": "O 100%; stretches Nb–O"}], "optical_modes_by_where_symmetry_allows_them": {"Raman": "A1 + E", "Raman and infrared": "6T2", "neither Raman nor infrared": "2T1"}, "mean_electronic_permittivity": 4.39}, "ground_state": {"method": "r²SCAN", "program": "dft", "energy_above_hull_meV_per_atom": 23, "magnetic_order": "none"}, "notes_on_the_results": {"notes": ["By the unsettled areas, the line of largest area, at 58 cm⁻¹ and of symmetry T2, has an efficiency of 88.6 × 10⁻⁹ per cm and steradian, and 43% of the area of all the transverse lines. Together, they have 205 × 10⁻⁹ per cm and steradian.", "No strongest line or area counts as a value, since the structure is unstable as calculated.", "An imaginary frequency means that in r²SCAN the crystal would distort along that vibration. Moving the atoms along the vibration at 123i cm⁻¹ would lower the space group to I-4, R3 or Cm, or further, depending on how its components are combined.", "An imaginary mode, T1 at 123i cm⁻¹, isn't Raman-active, and so isn't among the lines."]}, "run_times": {"this_property": ["r²SCAN DFPT Γ-point phonons, permittivity and Born charges with their ground state (10 atoms, 4×4×4 k-mesh, further k-points of its own for the field's response): 29 s on 4 vCPUs (AMD EPYC).", "r²SCAN DFPT Raman tensors and χ⁽²⁾ with their ground state (10 atoms, 3×3×3 k-mesh, 4×4×4 k-mesh for the density and further k-points of its own for the field's response): 56 s on 16 vCPUs (Intel Xeon).", "Together these used 17 vCPU-minutes."]}}